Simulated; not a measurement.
{"formula": "RbGe3As3", "space_group": "Pnma", "property": "self-trapping of a carrier as a small polaron", "of": {"carrier": "electron"}, "method": {"name": "r²SCAN+rVV10 supercell at one k-point, searched from several distortions in PBEsol, with the carrier's self-interaction avoided by taking its energy from an orbital of the distorted, neutral cell and its forces from a run with a twentieth of it", "program": "VASP 6.6.1, with our DFT code for the permittivities", "known_error": "In 34 cases in oxides and halides, of which only three were free holes, it agreed with measurement on whether a carrier traps itself."}, "notes": ["A starting distortion around a single atom was calculated for Ge and Rb, and for no other element.", "Only a few of the crystal's bonds and sites were distorted, so a trap elsewhere isn't ruled out."], "caution": "The crystal's structure or ground state is in some doubt; see the notes after the results.", "values": {"trapping_energy_eV": 0.0}, "structure": {"cell": {"a": 9.999, "b": 3.823, "c": 19.118}, "sites": [["Rb", "4c", 0.2265, 0.25, 0.0424], ["Ge", "4c", 0.0181, 0.25, 0.6336], ["Ge", "4c", 0.311, 0.25, 0.342], ["Ge", "4c", 0.4117, 0.25, 0.7446], ["As", "4c", 0.0409, 0.25, 0.8663], ["As", "4c", 0.1156, 0.25, 0.4164], ["As", "4c", 0.2406, 0.25, 0.2209]], "relaxed_in": "r²SCAN+rVV10", "starting_structure": "a calculated one from the Materials Project"}, "ground_state": {"method": "r²SCAN+rVV10", "program": "our DFT code", "energy_above_hull_meV_per_atom": 0, "magnetic_order": "none"}, "notes_on_the_results": {"notes": ["The supercell has 84 atoms, and its images lie 10.0 Å apart. In that cell, at one mean-value k-point, away from Γ, VASP relaxed five starting distortions with PBEsol, in which none bound the electron, and then the likeliest of them with r²SCAN+rVV10. In r²SCAN+rVV10, at that k-point, the undistorted cell's lowest empty orbital is 44% on As, 41% on Ge and 15% on Rb, counting only what lies within spheres about the atoms, which would miss much of it if it is s-like.", "No self-trapped electron was found. From the likeliest starting structure it spread too far to count as localised in both functionals, even when the forces that it exerts on the atoms were artificially increased. So the trapping energy is given as 0. A large polaron, wider than the cell, isn't ruled out.", "The remaining notes are on the crystal's structure and ground state.", "At its size, the gap in r²SCAN+rVV10 is typically 20 to 40% too narrow, by our tests, and can be under half the real one."]}, "run_times": {"this_property": ["Our DFT code, r²SCAN single point (28 atoms, 12 k-points): 31 s on 4 vCPUs (Intel Xeon Platinum 8488C).", "Our DFT code, r²SCAN single point (28 atoms, 72 k-points): 12 s on 16 vCPUs (AMD EPYC).", "Our DFT code, r²SCAN single point with band energies (28 atoms, 12 k-points, bands at 46 k-points): 25 s on 16 vCPUs (AMD EPYC).", "Our DFT code, r²SCAN single point with band energies, 2 runs (28 atoms, 12 k-points): 27 s (bands at 15 k-points) and 34 s (bands at 7 k-points) on 4 vCPUs (Intel Xeon 6975P-C).", "Our DFT code, r²SCAN DFPT Γ-point phonons, permittivity and Born charges with their ground state (28 atoms, 32 k-points, 216-point k-mesh for the density and further k-points of its own for the field's response): 5.0 min on 32 vCPUs (AMD EPYC).", "pydefect, finite-size charge corrections, 2 runs: 4 to 5 s each on 4 vCPUs (AMD EPYC)."]}}